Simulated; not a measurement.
{"title": "In(CH₃)₃(g) → In(CH₃)₂* + CH₃*, at the two atoms of one dimer (bare As and bare As) on AlAs(001)-c(4×4)β", "sort": "dissociative adsorption", "process": "epitaxy on AlAs from the vapour, or its doping, pretreatment or contamination", "equation": "In(CH₃)₃(g) → In(CH₃)₂* + CH₃*", "surface": "AlAs(001)-c(4×4)β: blocks of three As dimers on a whole layer of As. It is clean. The site is the two atoms of one dimer (As and As), which are bare. That dimer is the middle one of its block. In the equation, * marks a group on the surface.", "molecules": ["trimethylindium"], "series": [{"series": "dissociative adsorption, as the crystal changes (reaction: In(CH₃)₃(g) → In(CH₃)₂* + CH₃*; face: (001)-c(4×4)β; cover of the other sites: none; at the two atoms of one dimer (bare As and bare As))", "what_changes": "the crystal", "here": "AlAs"}, {"series": "dissociative adsorption, as the face changes (reaction: In(CH₃)₃(g) → In(CH₃)₂* + CH₃*; crystal: AlAs; cover of the other sites: none)", "what_changes": "the face", "here": "(001)-c(4×4)β, at the two atoms of one dimer (bare As and bare As)"}, {"series": "dissociative adsorption, as the reaction changes (crystal: AlAs; face: (001)-c(4×4)β; cover of the other sites: none; at the two atoms of one dimer (bare As and bare As))", "what_changes": "the reaction", "here": "In(CH₃)₃(g) → In(CH₃)₂* + CH₃*"}], "method": {"slab": "The slab has 8 atomic layers, and was built at the bulk's r²SCAN+rVV10 lattice constants. Its lowest two layers are held, as is the underside's ending of H on three dangling bonds in four. The top's reconstruction and cover were chosen, and weren't tested against others. For this record DFT relaxed all but the 28 held atoms of the slab's 74 (Al₂₄As₃₈H₁₂), in a periodic cell of 11.33 by 11.33 Å at 90° (1.28 nm²) that is 27.5 Å high. Any DFT that went into making the slab beforehand, as for its lattice constants, was done in our DFT code, another plane-wave PAW code.", "dft": "Plane-wave PAW DFT in VASP 6.6.1, with a cutoff of 500 eV, a 2×2 mesh of k-points shifted from Γ by 0.5 and 0.5 of a step, Gaussian smearing of 0.02 eV and a dipole correction. Each gas is one molecule in a box, at the same cutoff. The PAW datasets are VASP's Al, As_d, C_GW_new, H_GW and In_d, whose projectors are applied in real space on slabs. Structures were converged on r²SCAN+rVV10's own forces, to 0.03 eV/Å unless a doubt says otherwise, by our optimiser, in which a learned potential only chooses the next point. Each energy is then a single point from a fresh start, with its total moment held at a whole number. Where a closed shell on a slab had orbitals that polarise easily, or a narrow gap, a start with opposed moments was tried too, and a triplet if that won, if the gap was narrow or, in r²SCAN+rVV10, if one atom had filled and empty levels close together. A molecule with a small gap was tried at other total moments. Other methods began from r²SCAN+rVV10's moments, and on a slab kept an open shell's total. The lowest state is given, and that search can miss a lower one. The values in HSE06-D3(BJ), rev-vdW-DF2 and RPBE are such single points on r²SCAN+rVV10's structures, and not those methods' own minima or saddles. RPBE has no dispersion term, so can put a state that dispersion binds, as it does a large adsorbed molecule, far too high. Short launches in RPBE start each run, seed its spins, and print the charges of r²SCAN+rVV10's orbitals, which they then hold still. Their energies and forces, of which VASP can warn, aren't used.", "search": "Paths were searched with the potential PET-MAD (PET-MAD-S 1.6, learned from r²SCAN without spin), with D3(BJ) added. From 2 choices of reacting atoms it relaxed 122 poses with the bonds half made, tried to climb from 21 of them to saddles, and drove the bonds from 26 other starts, and found 15 paths, repeats included. 3 of the lowest paths were then tried in DFT. The record gives one that runs downhill from the gas if there is one, and otherwise the lowest, preferring those without side reactions. Each saddle has a negative curvature in DFT, and was followed down on both sides. A lower path, or another reaction altogether, may exist. Any barrier between the gas and the path's start wasn't searched for in DFT.", "zero_point_terms": "They are harmonic, from the vibrations of 19 atoms at and around the reacting bonds, with all the others held. Each is for r²SCAN+rVV10's own states, and needn't suit a method whose value is between others. DFT's are from central differences of 0.03 Å, which soften the turning of an X–H, so that a free H₂'s or HF's reads up to about 200i cm⁻¹. "}, "known_errors": ["This sort of step missed our check against measurements. Against 3 measured activation energies of hydrides' and HCl's sticking on Si(001) and Ge(001), with zero-point terms added and the lowest of our mechanisms for each, r²SCAN+rVV10 was off by 0.33 eV on average (98% of their mean size), and too low in each. On the same structures the error was 0.26 eV (77%) in HSE06-D3(BJ), 0.21 eV (62%) in rev-vdW-DF2, 0.19 eV (57%) in RPBE. An apparent activation energy of sticking is only a rough measure of the saddle's energy from the gas. These checks, and any counts of repeated searches, are from calculations in our DFT code, another code. On our DFT code's structures for 81 cases, VASP's barriers and energies differed from that code's by a mean 0.016 eV in r²SCAN+rVV10 (1.4% of their mean size), by 0.009 eV or less in HSE06-D3(BJ) and RPBE (under 1%), and by 0.031 eV in rev-vdW-DF2 (3%). In the 38 quickest of 64 cases that were repeated whole, r²SCAN+rVV10's values differed by a median 0.013 eV (1%). But three of those searches ended with another path or site, and had values up to fourfold, or 1.5 eV, apart.", "In 94 random steps of this kind, a second search with two to four times the tries found a path more than 0.1 eV lower, or one with no barrier, in 6, where barriers averaged 1.0 eV. Six slower ones hadn't ended, and neither search can find a mechanism that wasn't among its routes.", "In our DFT code, a finer k-mesh moved barriers and reaction energies by under 0.01 eV on average (under 1%), and by 0.17 eV at most.", "Energies are electronic ones, extrapolated to no smearing, with no zero-point, thermal or entropy terms and no spin–orbit coupling. They hold for this slab and coverage, and the slab's size wasn't varied for this case."], "doubts": ["Some of these results are doubtful; see the notes after them."], "reacting_bonds": {"site_and_mechanism": "In(CH₃)₂ goes to a surface As atom and CH₃ to the other", "bonds_to_form": ["In75–As6", "C76–As4"], "bonds_to_break": ["In75–C76"], "bonds_free_to_break_or_stay": ["As4–As6"]}, "outcome": "Two saddles were found on the path. After that the atoms had to be dragged into the product's bonding, and fell out of it when they were let go, so the path's end is no minimum.", "values": [{"quantity": "barrier, for a part of the step", "definition": "The energy of saddle 1 less that of the path's start. It's the path's largest rise from a minimum to a later saddle.", "eV": {"r²SCAN+rVV10": 0.95, "HSE06-D3(BJ)": 1.02, "rev-vdW-DF2": 0.93, "RPBE": 1.08}, "agreement": "The slab's 3 methods with dispersion span 0.09 eV, or 9% of r²SCAN+rVV10's value.", "zero_point_term_to_add_eV": {"r²SCAN+rVV10": 0.02}}, {"quantity": "saddle's energy from the gas, for a part of the step", "definition": "The energy of saddle 1 less that of the reactants apart. It's negative where the saddle lies below the gas's level.", "eV": {"r²SCAN+rVV10": 0.34, "HSE06-D3(BJ)": 0.26, "rev-vdW-DF2": 0.41, "RPBE": 1.3}, "agreement": "The slab's 3 methods with dispersion agree on the sign, and span 0.15 eV, or 44% of r²SCAN+rVV10's value. RPBE, without dispersion, has the same sign as r²SCAN+rVV10.", "zero_point_term_to_add_eV": {"r²SCAN+rVV10": 0.03}}, {"quantity": "adsorption energy", "definition": "The energy of the path's start less that of the reactants apart. It's negative where the gas binds, before it reacts. Only places near the reacting sites were searched.", "eV": {"r²SCAN+rVV10": -0.61, "HSE06-D3(BJ)": -0.76, "rev-vdW-DF2": -0.52, "RPBE": 0.22}, "agreement": "The slab's 3 methods with dispersion agree on the sign, and span 0.24 eV, or 39% of r²SCAN+rVV10's value. RPBE, without dispersion, has the opposite sign to r²SCAN+rVV10.", "zero_point_term_to_add_eV": {"r²SCAN+rVV10": 0.02}}, {"quantity": "reaction energy to the lowest product found", "definition": "The same equation's energy, to the lowest product of a separate search over sites and conformers, which a learned potential proposed and DFT relaxed. No path to that product was calculated. This case's series take this value. Its route or site, before it relaxed: In(CH₃)₂ goes to a surface As atom and CH₃ to the other. In it As4 is bonded to As10, As11 and In75; As6 is bonded to C76, As12 and As14; In75 is bonded to C84, C80, As4 and As7; C76 is bonded to H79, H78, H77 and As6.", "eV": {"r²SCAN+rVV10": -1.68, "HSE06-D3(BJ)": -1.95, "rev-vdW-DF2": -1.43, "RPBE": -0.3}, "agreement": "The slab's 3 methods with dispersion agree on the sign, and span 0.52 eV, or 31% of r²SCAN+rVV10's value. RPBE, without dispersion, has the same sign as r²SCAN+rVV10."}], "notes": ["Where two minima follow each other on the path, the saddle between them wasn't located. They can differ in conformation or in bonding.", "No rate is given, since the barrier or the vibrations that were calculated don't support one.", "HSE06-D3(BJ)'s exact exchange is on VASP's coarser grid (PRECFOCK = Fast). "], "states": {"about": "All of these are r²SCAN+rVV10's, unless a key names another method. An atom's number is its place in the cell, and a bonded neighbour is any atom within about 1.3 times the sum of the covalent radii, which at a saddle can be a mere contact. Energies count from the surface before the step, with any arriving gas far away. An imaginary wavenumber is from DFT's curvature along a direction that the optimiser's model gave, so its size is roughly a lower limit. A slab's gap and edges are those of the whole thin slab at its k-points, surface states and underside included, so they aren't the material's own. Those points omit Γ, so they can overstate even the slab's gap, and serve only to compare states. Where a molecule has no bound empty level, its LUMO is a state of its box. The dipole is the whole cell's, and is positive where its positive end is on top. Bader's charges are left out where their basins were doubtful, and on a slab with covalent bonds between like atoms, where their signs can mislead. Hirshfeld's are on another scale, and are usually several times smaller. ", "in_order": [{"state": "the surface before the step", "is": "a minimum", "lengths_Å": {"As4–As6": 2.58}, "bonded_neighbours_Å": {"As4": "As10 2.50, As11 2.50, As6 2.58", "As6": "As14 2.50, As12 2.50, As4 2.58"}, "hirshfeld_charges_e": {"As4": 0.07, "As6": 0.07}, "gap_eV": {"r²SCAN+rVV10": 1.17, "HSE06-D3(BJ)": 1.63}, "band_edges_from_the_vacuum_eV": {"r²SCAN+rVV10": {"highest_filled": -5.33, "lowest_empty": -4.15}, "HSE06-D3(BJ)": {"highest_filled": -5.55, "lowest_empty": -3.92}}, "dipole_e_Å": -0.37}, {"state": "the arriving gas", "is": "a molecule of InC₃H₉", "lengths_Å": {"In75–C76": 2.17}, "bonded_neighbours_Å": {"In75": "C80 2.17, C84 2.17, C76 2.17", "C76": "H78 1.09, H79 1.09, H77 1.09, In75 2.17"}, "hirshfeld_charges_e": {"In75": 0.57, "C76": -0.26}, "homo_lumo_gap_eV": {"r²SCAN+rVV10": 4.73, "HSE06-D3(BJ)": 5.37}}, {"state": "the path's start", "is": "a minimum", "energy_eV": -0.61, "lengths_Å": {"In75–As6": 2.96, "C76–As4": 4.04, "In75–C76": 2.19, "As4–As6": 2.57}, "bonded_neighbours_Å": {"As4": "As10 2.50, As11 2.50, As6 2.57", "As6": "As12 2.49, As14 2.49, As4 2.57, In75 2.96", "In75": "C84 2.18, C80 2.18, C76 2.19, As6 2.96", "C76": "H78 1.09, H79 1.09, H77 1.09, In75 2.19"}, "hirshfeld_charges_e": {"As4": 0.1, "As6": 0.1, "In75": 0.43, "C76": -0.26}, "gap_eV": {"r²SCAN+rVV10": 1.15, "HSE06-D3(BJ)": 1.62}, "dipole_e_Å": -0.48}, {"state": "saddle 1", "is": "a saddle", "energy_eV": 0.34, "lengths_Å": {"In75–As6": 2.71, "C76–As4": 2.43, "In75–C76": 2.52, "As4–As6": 2.52}, "angles_deg": {"C76–In75–As6": 84, "As4–As6–In75": 81, "In75–C76–As4": 87, "As6–As4–C76": 90}, "imaginary_wavenumber_per_cm": 222, "bonded_neighbours_Å": {"As4": "C76 2.43, As6 2.52, As11 2.54, As10 2.82", "As6": "As14 2.47, As12 2.48, As4 2.52, In75 2.71", "In75": "C80 2.15, C84 2.15, C76 2.52, As6 2.71", "C76": "H77 1.09, H78 1.10, H79 1.10, As4 2.43, In75 2.52"}, "hirshfeld_charges_e": {"As4": 0.17, "As6": 0.04, "In75": 0.48, "C76": -0.24}, "gap_eV": {"r²SCAN+rVV10": 1.04, "HSE06-D3(BJ)": 1.5}, "dipole_e_Å": 0.17}, {"state": "intermediate 1", "is": "a minimum", "energy_eV": -1.59, "lengths_Å": {"In75–As6": 4.82, "C76–As4": 2.0, "In75–C76": 6.68, "As4–As6": 2.52}, "bonded_neighbours_Å": {"As4": "C76 2.00, As6 2.52, As11 2.54", "As6": "As14 2.48, As4 2.52, As12 2.53", "In75": "C80 2.17, C84 2.17, As8 2.74, As13 2.77", "C76": "H79 1.09, H77 1.09, H78 1.09, As4 2.00"}, "hirshfeld_charges_e": {"As4": 0.14, "As6": 0.1, "In75": 0.36, "C76": -0.18}, "gap_eV": {"r²SCAN+rVV10": 1.25, "HSE06-D3(BJ)": 1.71}, "dipole_e_Å": -0.12, "other_bonds_since_the_reactants": "As8–In75 and As13–In75 formed, and As4–As10 parted"}, {"state": "intermediate 2", "is": "a minimum", "energy_eV": -1.27, "lengths_Å": {"In75–As6": 4.9, "C76–As4": 1.97, "In75–C76": 8.02, "As4–As6": 2.57}, "other_bonds_since_the_reactants": "As8–In75 and As13–In75 formed"}, {"state": "saddle 2", "is": "a saddle", "energy_eV": -1.11, "lengths_Å": {"In75–As6": 4.18, "C76–As4": 1.97, "In75–C76": 7.69, "As4–As6": 3.27}, "angles_deg": {"C76–In75–As6": 176, "As4–As6–In75": 176, "In75–C76–As4": 114, "As6–As4–C76": 115}, "bonded_neighbours_Å": {"As4": "C76 1.97, As11 2.54, As10 2.54", "As6": "As14 2.46, As12 2.46", "In75": "C80 2.17, C84 2.18, As13 2.79, As8 2.80", "C76": "H77 1.09, H78 1.09, H79 1.09, As4 1.97"}, "hirshfeld_charges_e": {"As4": 0.17, "As6": -0.02, "In75": 0.37, "C76": -0.17}, "gap_eV": {"r²SCAN+rVV10": 0.73, "HSE06-D3(BJ)": 1.03}, "dipole_e_Å": -0.18, "other_bonds_since_the_reactants": "As8–In75 and As13–In75 formed"}, {"state": "intermediate 3", "is": "a minimum", "energy_eV": -1.38, "lengths_Å": {"In75–As6": 3.83, "C76–As4": 1.97, "In75–C76": 6.3, "As4–As6": 4.24}, "other_bonds_since_the_reactants": "As8–In75 and As13–In75 formed"}, {"state": "the path's end", "is": "no minimum, but the point to which the atoms were dragged", "energy_eV": -1.24, "lengths_Å": {"In75–As6": 3.18, "C76–As4": 1.97, "In75–C76": 6.83, "As4–As6": 4.37}, "other_bonds_since_the_reactants": "As8–In75 and As13–In75 formed"}]}, "structures": {"about": "Positions in Å of the reacting groups and the atoms that hold them, with the vacuum along +z. The slab is periodic in its plane, so two bonded atoms may be printed a cell apart. The minima and saddles are r²SCAN+rVV10's.", "the path's start": "As4 6.20 6.19 16.71; As6 8.01 8.01 16.65; As8 10.05 12.88 15.68; As10 7.20 4.40 15.28; As11 4.40 7.19 15.29; As12 9.86 7.05 15.27; As13 12.87 10.04 15.70; As14 7.06 9.86 15.28; In75 8.31 9.01 19.43; C76 6.18 8.71 19.87; H77 5.62 8.37 18.99; H78 6.06 7.96 20.65; H79 5.73 9.65 20.20; C80 8.97 10.98 18.77; H81 9.86 10.92 18.14; H82 8.18 11.49 18.21; H83 9.21 11.59 19.64; C84 9.74 7.50 20.09; H85 9.39 6.50 19.85; H86 10.72 7.65 19.62; H87 9.86 7.57 21.17", "saddle 1": "As4 6.24 6.49 17.06; As6 8.09 8.13 16.52; As8 10.06 12.85 15.70; As10 7.12 4.43 15.36; As11 4.41 7.25 15.46; As12 9.86 7.01 15.19; As13 12.80 10.12 15.64; As14 7.02 9.95 15.23; In75 8.04 8.42 19.22; C76 5.60 7.83 18.98; H77 4.59 7.60 18.64; H78 5.77 7.20 19.86; H79 5.53 8.90 19.25; C80 8.06 10.52 19.63; H81 8.87 10.98 19.06; H82 7.12 10.96 19.30; H83 8.21 10.72 20.69; C84 8.76 6.55 19.99; H85 8.32 5.72 19.44; H86 9.85 6.49 19.89; H87 8.49 6.46 21.05", "saddle 2": "As4 6.41 6.42 16.51; As6 8.72 8.72 16.81; As8 10.04 12.87 15.57; As10 7.19 4.28 15.37; As11 4.28 7.19 15.37; As12 9.84 7.10 15.33; As13 12.88 10.04 15.55; As14 7.10 9.84 15.33; In75 11.64 11.63 17.50; C76 5.71 5.73 18.22; H77 4.95 4.96 18.06; H78 6.55 5.32 18.78; H79 5.28 6.58 18.76; C80 10.58 10.51 19.03; H81 10.97 10.88 19.99; H82 9.51 10.68 18.99; H83 10.77 9.44 18.96; C84 13.05 13.04 18.37; H85 13.74 12.46 18.99; H86 13.61 13.63 17.66; H87 12.47 13.70 19.03"}, "notes_on_the_results": {"doubts": ["By intermediate 1, As4–As10 parted too. The equation doesn't show that, and the energies include it."]}, "run_times": ["relaxations with the learned potential PET-MAD and D3(BJ) (74 atoms): 29 s on 8 vCPUs (AMD EPYC).", "search for the step's paths with the learned potential PET-MAD and D3(BJ) (87 atoms): 4,515 s on 16 vCPUs (AMD EPYC).", "r²SCAN+rVV10 relaxation in VASP, with the learned potential PET-MAD choosing the steps, 4 runs (74 to 87 atoms): 685 to 1,984 s each on 32 vCPUs (AMD EPYC, Intel Xeon).", "r²SCAN+rVV10 single point in VASP, after a rough start in RPBE, 11 runs (74 to 87 atoms): 963 to 2,370 s each on 32 vCPUs (AMD EPYC, Intel Xeon).", "r²SCAN+rVV10 relaxation of a molecule in VASP, with the learned potential PET-MAD choosing the steps (13 atoms): 315 s on 8 vCPUs (AMD EPYC).", "r²SCAN+rVV10 single point of a molecule in VASP, after a rough start in RPBE (13 atoms): 185 s on 8 vCPUs (AMD EPYC).", "r²SCAN+rVV10 search for saddles and their ends in VASP, with the learned potential PET-MAD choosing the steps (87 atoms): 25,121 s on 32 vCPUs (AMD EPYC).", "rev-vdW-DF2 single point of a molecule in VASP, after a rough start in RPBE (13 atoms): 73 s on 8 vCPUs (Intel Xeon).", "RPBE single point of a molecule in VASP, after a rough start in RPBE (13 atoms): 42 s on 8 vCPUs (Intel Xeon).", "HSE06-D3(BJ) single point of a molecule in VASP, after a rough start in RPBE (13 atoms): 47 s on 8 vCPUs (AMD EPYC).", "rev-vdW-DF2 single point in VASP, after a rough start in RPBE, 6 runs (74 to 87 atoms): 595 to 878 s each on 32 vCPUs (AMD EPYC, Intel Xeon).", "RPBE single point in VASP, after a rough start in RPBE, 6 runs (74 to 87 atoms): 498 to 1,029 s each on 32 vCPUs (AMD EPYC, Intel Xeon).", "HSE06-D3(BJ) single point in VASP, after a rough start in RPBE, 6 runs (74 to 87 atoms): 11,019 to 26,557 s each on 32 vCPUs (AMD EPYC, Intel Xeon).", "r²SCAN+rVV10 force constants by finite differences in VASP (13 atoms): 3,078 s on 8 vCPUs (AMD EPYC).", "r²SCAN+rVV10 force constants by finite differences in VASP, 5 runs (74 to 87 atoms): 8,202 to 26,513 s each on 32 vCPUs (AMD EPYC, Intel Xeon).", "search for the lowest product with the learned potential PET-MAD and D3(BJ) (87 atoms): 439 s on 16 vCPUs (AMD EPYC)."]}